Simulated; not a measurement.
{"formula": "Li3Tl3CdI8", "space_group": "R-3m", "property": "electric field gradients and quadrupole couplings", "method": {"name": "r²SCAN+rVV10", "program": "dft", "known_error": "In our tests on 74 crystals, 83 quadrupole couplings of various elements lay typically 10% from the measured ones, and within 25% four times in five, though small ones can be far off."}, "notes": ["The gradients are for atoms at rest. Vzz is the tensor's principal value of largest size. A coupling is the size of eQVzz/h, for the isotope's tabulated quadrupole moment Q (Stone, IAEA, INDC(NDS)-0833, 2021). A site's number counts its element's sites in the structure's order.", "Spin–orbit coupling is left out, which can move the gradients at and beside Tl and I. In our tests it moved some heavy elements' by next to nothing, and Bi's in Bi₂Se₃ by over half.", "We haven't compared a gradient at Tl with measurement, so the known error doesn't cover it.", "The remaining notes are on the crystal's structure and ground state.", "Without spin–orbit coupling, the gap in r²SCAN+rVV10 of a halide of Tl or Pb is typically about 10% too narrow.", "With spin–orbit coupling a gap in r²SCAN+rVV10 is usually too narrow, so it needn't be nearer the real one than the gap without."], "values": {"sites": {"Li": {"Vzz_1e21_V_per_m2": 0.0}, "Tl": {"Vzz_1e21_V_per_m2": -6.39, "asymmetry": 0.08}, "Cd": {"Vzz_1e21_V_per_m2": 0.72, "asymmetry": 0.0}, "I1": {"Vzz_1e21_V_per_m2": 6.2, "asymmetry": 0.0, "Vzz_axis": "along c", "isotope": "127I", "quadrupole_coupling_size_MHz": 103, "highest_NQR_line_MHz": 30.9}, "I2": {"Vzz_1e21_V_per_m2": 10.2, "asymmetry": 0.62, "Vzz_axis": "towards a neighbouring Cd", "isotope": "127I", "quadrupole_coupling_size_MHz": 169, "highest_NQR_line_MHz": 47.6}}}, "structure": {"cell": {"a": 8.711, "c": 24.102}, "sites": [["Li", "9d", 0.5, 0, 0.5], ["Tl", "9e", 0.5, 0, 0], ["Cd", "3b", 0, 0, 0.5], ["I", "6c", 0, 0, 0.235], ["I", "18h", 0.1658, 0.8342, 0.098]], "relaxed_in": "r²SCAN+rVV10", "starting_structure": "a calculated one from the Alexandria database"}, "ground_state": {"method": "r²SCAN+rVV10", "program": "dft", "energy_above_hull_meV_per_atom": 38, "magnetic_order": "none"}, "notes_on_the_results": {"notes": ["By Löwdin's projections, I1's p orbital along the axis of Vzz holds 1.78 electrons, and the two across it 1.84 each on average; I2's p orbital along the axis of Vzz holds 1.83 electrons, and the two across it 1.83 each on average. These counts move charge from anions to cations, so they compare only between sites with like neighbours, and to about 0.03 electron. In our tests an imbalance of under 0.2 electron followed the gradient poorly.", "At Li, Vzz is under 0.005 in size, and is counted as zero."]}, "run_times": {"this_property": ["r²SCAN+rVV10 single point with electric field gradients (15 atoms, 108 k-points): 12 s on 16 vCPUs (Intel Xeon).", "r²SCAN+rVV10 single point (15 atoms, 108 k-points): 17 s on 16 vCPUs (Intel Xeon).", "Together these used 7.7 vCPU-minutes."]}}